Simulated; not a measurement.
{"step": "SiBr2Cl* → SiBrCl* + Br*", "face": "Mo₅Si₃(110)", "about": "Part of a network of reactions for the thermal atomic layer deposition of Mo5Si3 on itself. The slab was cut from the crystal at rev-vdW-DF2's lattice (a = 9.661, c = 4.905 Å), and is 6.8 Å thick, with its lowest 39% of atoms held and Si outermost. In rev-vdW-DF2 it had the lowest surface energy of 18 endings of 3 low-index faces that aren't polar, each in its smallest cell, at chemical potentials midway between those of the film's equilibria with its two neighbouring solids. In rev-vdW-DF2's tests of this slab with Cl, CO and an adatom, a finer k-mesh than the energies' moved an energy of adsorption by up to 0.01 eV (0.7%), a wider cell (where the site was the same) by 0.010 eV (0.5%), and more held layers by 0.11 eV (5.8%), where the percentages are of those energies' mean size.", "method": "Plane-wave PAW DFT in our DFT code. rev-vdW-DF2 made the structures and vibrations, from starts that learned potentials proposed, and r²SCAN+rVV10, optB88-vdW and RPBE are single points on those structures. optB88-vdW is close kin to rev-vdW-DF2, so their agreement shows little, and RPBE has no dispersion, so it binds large fragments too weakly. A star marks what is adsorbed. Each fragment is alone in its cell on a clean face, where a film that grows is crowded and rough. Energies are electronic, with no zero-point energy unless they say so. The slab is Mo30Si24, with its lowest 21 atoms held, in a cell of 1.01 nm² by 22.5 Å, with a dipole correction. Its k-mesh is 2×2 shifted for structures and 3×3 for energies, which are extrapolated from a Gaussian smearing of 0.2 eV. Each energy had a search for lower electronic states. rev-vdW-DF2's also tested for a magnet, and the other methods have spin only where it found one. Wavenumbers are with the slab held still, so by the reduced mass the stretch of a bond to one of its atoms is too low, by up to about half where that atom is much the lighter. Reactants and products are each at their lowest found, and apart, from runs that aren't among those timed here. Atoms count as bonded within 1.22 times the sum of their covalent radii plus 0.1 Å, and hollows of different stacking aren't told apart.", "search": "The learned potential PET-MAD began 18 scans and 40 guesses with the bonds half made, and refined the lowest, which it also tried at 24 other places. Another learned potential climbed from 32 copies of the lowest tops. DFT tried 4 of the lowest paths, and a lower one may exist. Moves between sites and conformers are taken to be faster than the step. One calculator jumped between all these structures, which is the likely cause of any warning on its trajectory's energy.", "known_errors": ["Against 15 barriers of small molecules on Ru, Rh, Ir and NiAl, derived from measurements (three are those of functionals that match molecular beams, one of them RPBE), the mean absolute error was 0.41 eV (46% of the mean size) in rev-vdW-DF2, 0.50 (55%) in r²SCAN+rVV10, 0.35 (39%) in optB88-vdW and 0.16 (18%) in RPBE. On average rev-vdW-DF2 put the 7 from the gas 0.56 eV (77%) too low, the 5 splittings on the surface 0.29 eV (31%) too low and the 3 recombinations 0.28 eV (22%) too high. In rev-vdW-DF2, 29 differences between them of over 0.2 eV (0.87 on average) were 58% off, and 86% had the right sign. So rev-vdW-DF2 missed our pass mark (0.2 eV and 25%, with differences under 50% off and 85% right in sign). RPBE met it. Trends between faces are barely tested. No measured case had a halogen, a precursor or a large ligand, or was on Mo or a silicide.", "A random 162 steps were searched again on PET-MAD alone, about three times as hard and from another seed. In rev-vdW-DF2 its top was over 0.1 eV lower (about 14% of a typical barrier) in 24, and that much higher in 11. Only 10 of the lower ones were converged saddles that lead to the products, and those were at most 0.5 eV lower.", "As a test of the program alone, VASP made r²SCAN+rVV10 single points on the same structures for 1099 steps of smaller fragments without spin. Its barriers differed from our DFT code's by a mean 0.004 eV (0.6% of their mean size), and by at most 0.03."], "outcome": "The top is a saddle that was converged on DFT's forces, with a negative curvature along its mode. DFT relaxations from its two sides gave the structures before and after it. Those could stop at 0.05 eV/Å, so either may be a shelf and no true minimum. The saddle's mode hardly changes the reacting Si–Br distance, so it's mainly another motion, such as a turn, a slide or an approach to the slab.", "top_above_the_reactants_eV": {"rev-vdW-DF2": 0.2, "r²SCAN+rVV10": 0.21, "optB88-vdW": 0.18, "RPBE": 0.09, "range": "0.12 eV, 71% of their mean size (0.03 eV without RPBE)"}, "reaction_energy_eV": {"rev-vdW-DF2": -1.0, "r²SCAN+rVV10": -1.06, "optB88-vdW": -1.0, "RPBE": -0.98, "range": "0.08 eV, 8% of their mean size (0.06 eV without RPBE)", "signs": "agree"}, "rates": {"about": "By transition-state theory, at kT/h over the highest in free energy of the top and the two sides, with no tunnelling, diffusion or count of equivalent paths. Where two fragments meet, a constant is per site, and is to be multiplied by both coverages. The adsorbate's atoms vibrate harmonically on a rigid slab, with imaginary modes and those under 50 cm⁻¹ raised to that, which understates the entropy of what is loosely bound.", "°C": [200, 300, 400], "forward": {"rev-vdW-DF2_zero_point_change_to_the_top_eV": -0.01, "rev-vdW-DF2_prefactor_over_the_top_at_300_°C_per_s": "2.8e+12", "log10_rate_constant_per_s": {"rev-vdW-DF2": [10.5, 10.8, 11.1], "r²SCAN+rVV10": [10.3, 10.7, 11.0], "optB88-vdW": [10.6, 10.9, 11.2], "RPBE": [11.6, 11.8, 11.9], "range": [1.3, 1.1, 0.9], "range_without_RPBE": [0.3, 0.2, 0.2]}}, "backward": {"rev-vdW-DF2_zero_point_change_to_the_top_eV": 0.0, "rev-vdW-DF2_prefactor_over_the_top_at_300_°C_per_s": "1.8e+12", "log10_rate_constant_per_s": {"rev-vdW-DF2": [-0.4, 1.8, 3.4], "r²SCAN+rVV10": [-1.2, 1.1, 2.8], "optB88-vdW": [-0.4, 1.8, 3.4], "RPBE": [0.9, 2.9, 4.3], "range": [2.1, 1.8, 1.5], "range_without_RPBE": [0.8, 0.7, 0.6]}}}, "in_rev-vdW-DF2": {"apart": {"SiBr2Cl*": "Cl to 1 Mo; Si to 1 Mo", "Br*": "Br to 2 Mo", "SiBrCl*": "Si to 2 Mo"}, "along_the_path": {"before": {"eV_against_the_top_on_the_structures_mesh": -0.2, "parting_Si2–Br3_Å": 2.28, "bonded": "Cl to 1 Mo; Si to 1 Mo"}, "top": {"eV_against_the_top_on_the_structures_mesh": 0.0, "parting_Si2–Br3_Å": 2.4, "bonded": "Si to 1 Mo; Br to 1 Si"}, "after": {"eV_against_the_top_on_the_structures_mesh": -0.52, "parting_Si2–Br3_Å": 4.17, "bonded": "Si to 2 Mo; Br to 1 Si"}}, "at_the_top": {"bonds_to_the_slab_Å": {"Si2–Mo(s)": [2.5], "Br3–Si(s)": [2.82]}, "own_bonds_Å": {"Cl1–Si2": 2.11, "Si2–Br3": 2.4, "Si2–Br4": 2.27}, "bader_charge_e": -0.4, "bader_charges_e": {"Cl1": -0.74, "Si2": 1.52, "Br3": -0.55, "Br4": -0.64}, "work_function_eV": {"clean": 4.92, "with_it": 5.34}, "d_band_centre_of_the_bonded_atoms_when_clean_eV": -0.32, "largest_move_of_a_slab_atom_Å": 0.15, "wavenumbers_cm-1": "6 21 28 66 73 103 118 133 195 295 393 465", "structure_Å": "Cl1 0.00 0.00 2.43; Si2 1.89 0.37 1.59; Br3 2.39 2.41 2.74; Br4 3.23 -1.10 2.70; Mo(s) 2.24 0.68 -0.87; Si(s) 2.72 3.05 0.01"}}, "doubts": ["Some of these results are doubtful; see the notes after them."], "notes_on_the_results": {"doubts": ["On a rigid slab the saddle has no imaginary mode, so its lowest one is left out of the rates."]}, "run_times": ["a search for a fragment's poses with the learned potential PET-MAD (58 atoms): 263 s on 16 vCPUs (AMD EPYC).", "a search for a step's saddles with the learned potential PET-MAD (58 atoms): 493 s on 16 vCPUs (AMD EPYC).", "rev-vdW-DF2 search for a saddle and its ends in our DFT code, with the learned potential PET-MAD choosing the steps, 2 runs (58 atoms): 469 to 477 s each on 16 vCPUs (AMD EPYC, Intel Xeon).", "rev-vdW-DF2 relaxation of a slab in our DFT code (54 atoms): 20 s on 16 vCPUs (AMD EPYC).", "rev-vdW-DF2 single point on a slab in our DFT code, with a search for lower electronic states, 3 runs (54 to 58 atoms): 14 to 208 s each on 16 vCPUs (AMD EPYC, Intel Xeon).", "r²SCAN+rVV10 single point on a slab in our DFT code, with a search for lower electronic states, 2 runs (54 to 58 atoms): 105 to 194 s each on 16 vCPUs (Intel Xeon).", "optB88-vdW single point on a slab in our DFT code, with a search for lower electronic states, 2 runs (54 to 58 atoms): 19 to 79 s each on 16 vCPUs (AMD EPYC, Intel Xeon).", "RPBE single point on a slab in our DFT code, with a search for lower electronic states, 2 runs (54 to 58 atoms): 16 to 40 s each on 16 vCPUs (AMD EPYC).", "searches for saddles and their ends with a learned potential, and not DFT (58 atoms): 17 s on one shared H100.", "rev-vdW-DF2 force constants of an adsorbate by finite differences in our DFT code (58 atoms): 356 s on 16 vCPUs (Intel Xeon)."]}